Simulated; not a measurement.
{"formula": "La2Mg16In", "space_group": "R3m", "property": "electric field gradients and quadrupole couplings", "method": {"name": "r²SCAN", "program": "dft", "known_error": "In our tests on 74 crystals, 83 quadrupole couplings of various elements lay typically 10% from the measured ones, and within 25% four times in five, though small ones can be far off."}, "notes": ["The gradients are for atoms at rest. Vzz is the tensor's principal value of largest size. A coupling is the size of eQVzz/h, for the isotope's tabulated quadrupole moment Q (Stone, IAEA, INDC(NDS)-0833, 2021). A site's number counts its element's sites in the structure's order.", "Spin–orbit coupling is left out, which can move the gradients at and beside In. In our tests it moved some heavy elements' by next to nothing, and Bi's in Bi₂Se₃ by over half."], "caution": "Some of these results are doubtful; see the notes after them.", "structure": {"cell": {"a": 10.306, "c": 15.23}, "sites": [["La", "3a", 0, 0, 0], ["La", "3a", 0, 0, 0.343], ["Mg", "3a", 0, 0, 0.5785], ["Mg", "9b", 0.1646, 0.8354, 0.1581], ["Mg", "9b", 0.1663, 0.8337, 0.5047], ["Mg", "9b", 0.1705, 0.8295, 0.8512], ["Mg", "18c", 0.0331, 0.3664, 0.338], ["In", "3a", 0, 0, 0.7735]], "relaxed_in": "r²SCAN", "starting_structure": "a calculated one from the Alexandria database"}, "values": {"sites": {"La1": {"Vzz_1e21_V_per_m2": -1.07, "asymmetry": 0.0, "isotope": "139La", "quadrupole_coupling_size_MHz": 5.35, "highest_NQR_line_MHz": 1.15}, "La2": {"Vzz_1e21_V_per_m2": 0.45, "asymmetry": 0.0, "isotope": "139La", "quadrupole_coupling_size_MHz": 2.25, "highest_NQR_line_MHz": 0.482}, "Mg1": {"Vzz_1e21_V_per_m2": -0.5, "asymmetry": 0.0, "isotope": "25Mg", "quadrupole_coupling_size_MHz": 2.42, "highest_NQR_line_MHz": 0.727}, "Mg2": {"Vzz_1e21_V_per_m2": -0.54, "asymmetry": 0.57, "isotope": "25Mg", "quadrupole_coupling_size_MHz": 2.59, "highest_NQR_line_MHz": 0.735}, "Mg3": {"Vzz_1e21_V_per_m2": 0.54, "asymmetry": 0.67, "isotope": "25Mg", "quadrupole_coupling_size_MHz": 2.59, "highest_NQR_line_MHz": 0.723}, "Mg4": {"Vzz_1e21_V_per_m2": 0.69, "asymmetry": 0.86, "isotope": "25Mg", "quadrupole_coupling_size_MHz": 3.34, "highest_NQR_line_MHz": 0.904}, "Mg5": {"Vzz_1e21_V_per_m2": 0.95, "asymmetry": 0.67, "isotope": "25Mg", "quadrupole_coupling_size_MHz": 4.56, "highest_NQR_line_MHz": 1.27}, "In": {"Vzz_1e21_V_per_m2": -6.8, "asymmetry": 0.0, "Vzz_axis": "along c (towards a neighbouring Mg)", "isotope": "115In", "quadrupole_coupling_size_MHz": 127, "highest_NQR_line_MHz": 21.2}}}, "ground_state": {"method": "r²SCAN", "program": "dft", "energy_above_hull_meV_per_atom": 9, "magnetic_order": "none"}, "notes_on_the_results": {"notes": ["By Löwdin's projections, In's p orbital along the axis of Vzz holds 1.23 electrons, and the two across it 1.24 each on average. These counts move charge from anions to cations, so they compare only between sites with like neighbours, and to about 0.03 electron. In our tests an imbalance of under 0.2 electron followed the gradient poorly.", "At La1, La2, Mg1, Mg2, Mg3, Mg4 and Mg5, a coarser mesh of k-points may change the gradient by up to a quarter, or by 0.04 × 10²¹ V/m² where it is small.", "Where the asymmetry is near 1, Vzz's sign and axis say little."]}, "run_times": {"this_property": ["r²SCAN single point with electric field gradients, 2 runs (19 atoms): 16 s (200 k-points) and 27 s (500 k-points) on 16 vCPUs (AMD EPYC).", "r²SCAN single point (19 atoms, 200 k-points): 28 s on 16 vCPUs (AMD EPYC).", "Together these used 19 vCPU-minutes."]}}